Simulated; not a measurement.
{"formula": "TiCuZn11", "space_group": "C2/m", "property": "plasma frequency and Fermi velocity", "method": {"name": "r²SCAN", "program": "The DFT code and BoltzTraP2 26.3.1", "known_error": "In our tests on 28 metals, its plasma frequencies missed the measured ones by 13% in the median and were mostly too high, most of all in the magnets Fe and FeSn, at 1.7 and 2.6 times the measured."}, "notes": ["BoltzTraP2 interpolated the bands from 3274 irreducible k-points. The sums over the Fermi surface are at 300 K, without spin–orbit coupling. The plasma frequency is Drude's, unscreened. All electrons are taken to have one mean free path λ, which isn't calculated. Correlations that make electrons heavier are left out.", "These are the figures of the magnetic order that is given, and can change much with that order.", "The remaining notes are on the crystal's structure and ground state.", "r²SCAN can give a metal moments that are too large, or that the real one lacks, and can choose the wrong order."], "structure": {"cell": {"a": 5.02, "b": 12.102, "c": 6.539, "beta": 112.59}, "sites": [["Ti", "2a", 0, 0, 0], ["Cu", "2d", 0, 0.5, 0.5], ["Zn", "2c", 0, 0, 0.5], ["Zn", "4e", 0.25, 0.25, 0], ["Zn", "8j", 0.1014, 0.3958, 0.2116], ["Zn", "8j", 0.1834, 0.1716, 0.3509]], "relaxed_in": "r²SCAN", "starting_structure": "a calculated one from the Alexandria database"}, "values": {"plasma_frequency_eV": 4.2, "rms_fermi_velocity_1e5_m_per_s": 6.53, "resistivity_times_mean_free_path_1e-16_ohm_m2": 19.9, "lowest_plasma_frequency_eV": 3.65, "highest_plasma_frequency_eV": 4.98, "resistivity_times_mean_free_path_along_best_axis_1e-16_ohm_m2": 15.1, "resistivity_times_mean_free_path_along_worst_axis_1e-16_ohm_m2": 24.3}, "ground_state": {"method": "r²SCAN", "program": "dft", "energy_above_hull_meV_per_atom": 22, "magnetic_order": "antiferromagnetic"}, "notes_on_the_results": {"notes": ["The plasma frequency is 4.98 eV at 2° from a, 3.84 along b and 3.65 at 2° from the normal to the ab plane, with a root mean square of 4.20. On their own k-mesh, these sums have 0.22 states per eV and atom at the Fermi level.", "The resistivity times λ is 15.1 × 10⁻¹⁶ Ω m² along a, 23.1 along b and 24.3 normal to the ab plane, with a harmonic mean of 19.9."]}, "run_times": {"this_property": ["r²SCAN single point with band energies, 15 runs (26 atoms, 240 k-points, spin-polarised): from 1.8 min (bands at 64 k-points) to 4.5 min (bands at 320 k-points) on 16 vCPUs, summing to 49 min.", "BoltzTraP2, band interpolation and Boltzmann transport, 4 runs (26 atoms): from 6 s (18 bands, 64 irreducible k-points) to 14 s (20 bands, 1,194 irreducible k-points) on 4 vCPUs (Intel Xeon), summing to 35 s.", "BoltzTraP2, band interpolation and Boltzmann transport (26 atoms, 20 bands, 3,274 irreducible k-points): 41 s on 32 vCPUs (Intel Xeon).", "Together these used 14 vCPU-hours."]}}